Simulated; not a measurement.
{"formula": "TlCaFeCl5", "space_group": "C2/c", "property": "relaxed structure and formation energy", "method": {"name": "r²SCAN+U+rVV10 (U = 2.5 eV on Fe)", "program": "our DFT code", "known_error": "On oxides and halides with a U in our tests, it missed measured formation enthalpies by 0.03 eV per atom and volumes by 2% on average. Its competing phases and elements may have used any of our builds. Put on one zero, their energies agreed within 0.13 meV per atom in nine of ten, but about one magnetic run in fifty ended in another state."}, "notes": ["A learned potential took the relaxation's first steps, and DFT finished it. No distortion of lower symmetry was looked for, except any that an order of spins or orbitals brings, so the crystal may be unstable against one.", "The values with spin–orbit coupling rest on a further run, with no atom moved and the spins started along c. All the others leave it out. In our tests on six compounds, our DFT code and VASP differed by 0.01 eV per atom on average in the coupling's effect on the formation energy.", "The hull is built from a list of measured and predicted phases of these elements, in the same method. Most of those were relaxed by a learned potential and then loosely by DFT, which in a few left the potential's cell as it was.", "The energies of the metals with a U, and of O₂, F₂ and Cl₂, each have a shift that is fitted to measured formation enthalpies.", "A label such as Cl1 counts that element's sites, in the structure's order.", "The formation energy is relative to hcp Tl, fcc Ca, Fe's fitted energy and Cl₂'s fitted energy.", "Our list of phases has no other structure of this formula, so none was compared.", "In our tests on five chlorides and bromides, the gap in r²SCAN with a U was up to 1.5 eV too narrow.", "r²SCAN+U+rVV10 can choose the wrong magnetic order, or give one to a crystal that really has none."], "caution": "Some of these results are doubtful; see the notes after them.", "structure": {"cell": {"a": 8.68, "b": 11.884, "c": 9.567, "beta": 111.66}, "sites": [["Tl", "4e", 0, 0.3455, 0.25], ["Ca", "4a", 0, 0, 0], ["Fe", "4e", 0, 0.6799, 0.25], ["Cl", "4e", 0, 0.0904, 0.25], ["Cl", "8f", 0.1187, 0.2089, 0.6166], ["Cl", "8f", 0.1783, 0.4288, 0.9464]], "relaxed_in": "r²SCAN+U+rVV10 (U = 2.5 eV on Fe)", "before_relaxation": {"source": "a calculated one from the Alexandria database", "space_group": "C2/c", "cell": {"a": 9.056, "b": 12.073, "c": 9.897, "beta": 113.79}, "sites": [["Tl", "4e", 0, 0.3385, 0.25], ["Ca", "4a", 0, 0, 0], ["Fe", "4e", 0, 0.6834, 0.25], ["Cl", "4e", 0, 0.083, 0.25], ["Cl", "8f", 0.1116, 0.209, 0.6221], ["Cl", "8f", 0.1804, 0.4315, 0.9265]]}}, "values": {"formation_energy_eV_per_atom": -1.729, "energy_above_hull_meV_per_atom": 65, "band_gap_eV": 2.97, "gap_is_direct": false, "least_direct_gap_eV": 3.02, "density_g_per_cm3": 3.46, "volume_Å3_per_atom": 28.66, "magnetic_order": "antiferromagnetic", "kind_of_order_is_decided_in_this_method": false, "net_moment_μB_per_formula_unit": 0.0, "formation_energy_with_spin_orbit_eV_per_atom": -1.705, "band_gap_with_spin_orbit_eV": 2.96, "dimensions_of_bonding": 3, "is_polar": false, "nearest_neighbours_Å": {"Fe–Cl": 2.32, "Ca–Cl": 2.62, "Tl–Cl": 3.03}, "neighbours": {"Tl": "5 Cl (1 at 3.03, 2 at 3.14 and 2 at 3.31 Å) [2 more Cl at 3.65 Å]", "Ca": "6 Cl (2 at 2.62, 2 at 2.76 and 2 at 2.78 Å) [CaCl₆ octahedron, angles 83 to 97°]", "Fe": "4 Cl (2 at 2.32 and 2 at 2.33 Å) [FeCl₄ tetrahedron, angles 100 to 117°]", "Cl1": "2 Ca at 2.62 Å (132° apart) and 1 Tl at 3.03 Å", "Cl2": "1 Fe at 2.32 Å, 1 Ca at 2.76 Å and 1 Tl at 3.14 Å", "Cl3": "1 Fe at 2.33 Å, 1 Ca at 2.78 Å and 1 Tl at 3.31 Å"}, "shortest_distances_of_other_pairs_Å": {"Tl–Fe": 3.97}, "lowest_mixture_of_other_formulas": [{"formula": "TlFeCl3", "space_group": "Pnma", "share_of_atoms": 0.625, "formation_energy_eV_per_atom": -1.23, "structure_is_by_analogy": true}, {"formula": "CaCl2", "space_group": "Pbca", "share_of_atoms": 0.375, "formation_energy_eV_per_atom": -2.734, "structure_is_by_analogy": true}], "energy_above_that_mixture_meV_per_atom": 65}, "notes_on_the_results": {"notes": ["The lowest orders that were compared lie within 1 meV per magnetic atom of each other, so in this method the crystal would order only below about 10 K, if at all, unless other pairs of spins couple more strongly.", "Through its 5 Cl, Tl shares edges with 2 Ca and 1 Fe, and corners with 2 Ca and 2 Fe. Through its 6 Cl, Ca shares edges with 2 Tl, and corners with 2 Tl, 2 Ca (Ca–Cl–Ca 132°) and 4 Fe. Through its 4 Cl, Fe shares an edge with 1 Tl, and corners with 2 Tl and 4 Ca.", "The CaCl₂ in the mixture lies 10 meV per atom below a measured form, which is in space group Pnnm (COD 1011280).", "The magnetic order is undecided, since the lowest states are too close to rank with confidence.", "The gap depends on the order: in r²SCAN+U+rVV10 and on the same k-points, another state, with a net moment of 4.0 μB per formula unit, has a gap that is 0.08 eV narrower.", "Occupations of the d shells' natural orbitals, out of 1 for each spin, with U = 2.5 eV on Fe: Fe, majority 1.00 × 4, 0.99 and minority 0.99, 0.10, 0.09, 0.05 × 2.", "The electrons with a U may settle in several states, and this is the lowest that a search found in this cell.", "The band gap is indirect, from the zone-boundary point k = (0, 1, 0) to the zone-boundary point k = (0, 0, 0.5). The least direct gap lies at the zone-boundary point k = (0, 1, 0.5). Here k is in the reciprocal axes of the conventional cell."]}, "run_times": {"relaxation_and_ground_state": ["The learned potential PET-OMat, first guess at the structure, which DFT may not use (16 atoms): 11 s on 4 vCPUs (AMD EPYC).", "Our DFT code, r²SCAN+U+rVV10 single point, 11 runs (spin-polarised): from 7 s (32 atoms, 8 k-points, light settings) to 31 s (16 atoms, 3×3×3 k-mesh) on 16 vCPUs, summing to 2.8 min.", "Our DFT code, r²SCAN+U+rVV10 single point, 9 runs (16 atoms, light settings): from 17 s (16 k-points) to 36 s (16 k-points, spin-polarised) on 4 vCPUs (Intel Xeon), summing to 3.9 min.", "Our DFT code, r²SCAN+U+rVV10 search for the lowest filling of the orbitals, 2 runs (16 atoms, 9 k-points, spin-polarised, light settings): 54 s to 3.6 min each on 4 vCPUs (Intel Xeon).", "Our DFT code, r²SCAN+U+rVV10 relaxation, 3 runs (16 atoms, spin-polarised): from 16 s (3×3×3 k-mesh, 8 steps) to 84 s (100 k-points, 2 steps) on 16 vCPUs, summing to 2.1 min.", "Our DFT code, r²SCAN+U+rVV10 single point with band energies, 3 runs (16 atoms, spin-polarised): from 14 s (16 k-points, bands at 10 k-points) to 60 s (100 k-points, bands at 56 k-points) on 16 vCPUs, summing to 96 s.", "Our DFT code, r²SCAN+U+rVV10+SOC single point with band energies (16 atoms, 16 k-points, bands at 10 k-points): 36 s on 16 vCPUs (Intel Xeon).", "Together these used 2.5 vCPU-hours."]}}